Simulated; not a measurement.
{"formula": "Li2C2", "space_group": "Immm", "property": "Bader charges", "method": {"name": "r²SCAN, with Bader's analysis of the density", "program": "our DFT code", "known_error": "In our tests on over 100 crystals, our DFT code's and VASP's mean charges of an element differed by 0.01 e in the median, and by about 0.3 e at most, in perchlorates, where our DFT code's match a calculation with all the electrons."}, "notes": ["A Bader charge is not an oxidation state: in a salt it's usually smaller, and in an alloy it also counts how the atoms share the space.", "Our own script averages the atoms' charges, and gives any maximum of the density on a bond between two like atoms of a non-metal or metalloid to those atoms.", "The remaining notes are on the crystal's structure and ground state.", "The gap in r²SCAN is typically 20 to 30% too narrow, by our tests."], "structure": {"cell": {"a": 3.611, "b": 4.822, "c": 5.358}, "sites": [["Li", "4i", 0, 0, 0.2387], ["C", "4g", 0, 0.3705, 0]], "relaxed_in": "r²SCAN", "starting_structure": "a measured one from the Crystallography Open Database"}, "values": {"mean_charges_e": {"Li": 0.88, "C": -0.88}, "mean_basin_volumes_Å3": {"Li": 3.4, "C": 19.9}}, "ground_state": {"method": "r²SCAN", "program": "our DFT code", "energy_above_hull_meV_per_atom": 11, "magnetic_order": "none"}, "run_times": {"this_property": ["Our DFT code, r²SCAN single point with Bader charges (4 atoms, 768 k-points): 2 s on 4 vCPUs (AMD EPYC)."]}}